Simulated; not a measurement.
{"formula": "Sc3SI4Br3", "space_group": "P3m1", "property": "electric field gradients and quadrupole couplings", "method": {"name": "r²SCAN+rVV10", "program": "dft", "known_error": "In our tests on 74 crystals, 83 quadrupole couplings of various elements lay typically 10% from the measured ones, and within 25% four times in five, though small ones can be far off."}, "notes": ["The gradients are for atoms at rest. Vzz is the tensor's principal value of largest size. A coupling is the size of eQVzz/h, for the isotope's tabulated quadrupole moment Q (Stone, IAEA, INDC(NDS)-0833, 2021). A site's number counts its element's sites in the structure's order.", "Spin–orbit coupling is left out, which can move the gradients at and beside I. In our tests it moved some heavy elements' by next to nothing, and Bi's in Bi₂Se₃ by over half.", "The remaining notes are on the crystal's structure and ground state.", "The gap of a halide in r²SCAN+rVV10 is typically 25 to 35% too narrow, by our tests.", "With spin–orbit coupling a gap in r²SCAN+rVV10 is usually too narrow, so it needn't be nearer the real one than the gap without."], "structure": {"cell": {"a": 7.929, "c": 6.571}, "sites": [["Sc", "3d", 0.1535, 0.8465, 0], ["S", "1a", 0, 0, 0.2007], ["I", "1b", "1/3", "2/3", 0.7395], ["I", "3d", 0.5017, 0.4983, 0.2445], ["Br", "3d", 0.8405, 0.1595, 0.7609]], "relaxed_in": "r²SCAN+rVV10", "starting_structure": "a calculated one from the Open Quantum Materials Database"}, "values": {"sites": {"Sc": {"Vzz_1e21_V_per_m2": -0.61, "asymmetry": 0.08, "isotope": "45Sc", "quadrupole_coupling_size_MHz": 3.26, "highest_NQR_line_MHz": 0.699}, "S": {"Vzz_1e21_V_per_m2": -0.5, "asymmetry": 0.0, "isotope": "33S", "quadrupole_coupling_size_MHz": 0.834, "highest_NQR_line_MHz": 0.417}, "I1": {"Vzz_1e21_V_per_m2": -5.43, "asymmetry": 0.0, "isotope": "127I", "quadrupole_coupling_size_MHz": 90.3, "highest_NQR_line_MHz": 27.1}, "I2": {"Vzz_1e21_V_per_m2": -24.4, "asymmetry": 0.27, "isotope": "127I", "quadrupole_coupling_size_MHz": 407, "highest_NQR_line_MHz": 120}, "Br": {"Vzz_1e21_V_per_m2": -15.2, "asymmetry": 0.15, "Vzz_axis": "at 88° to its shortest bond (to Sc)", "isotope": "79Br", "quadrupole_coupling_size_MHz": 113, "highest_NQR_line_MHz": 56.8}}}, "ground_state": {"method": "r²SCAN+rVV10", "program": "dft", "energy_above_hull_meV_per_atom": 36, "magnetic_order": "none"}, "notes_on_the_results": {"notes": ["Among the atoms of Br, Vzz lies along 3 different directions.", "By Löwdin's projections, Br's p orbital along the axis of Vzz holds 1.88 electrons, and the two across it 1.76 each on average. These counts move charge from anions to cations, so they compare only between sites with like neighbours, and to about 0.03 electron. In our tests an imbalance of under 0.2 electron followed the gradient poorly."]}, "run_times": {"this_property": ["r²SCAN+rVV10 single point with electric field gradients (11 atoms, 150 k-points): 50 s on 4 vCPUs (Intel Xeon).", "r²SCAN+rVV10 single point (11 atoms, 150 k-points): 64 s on 4 vCPUs (Intel Xeon).", "Together these used 7.6 vCPU-minutes."]}}